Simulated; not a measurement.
{"formula": "Ac2AlVO6", "space_group": "C2/m", "property": "band gap", "method": {"name": "HSE06, without phonons or spin–orbit coupling, but for the values that name the coupling", "program": "dft", "known_error": "In our tests on seven magnetic oxides of Ti or V, HSE06's gap was 0.9 to 2.2 eV wider than the measured one."}, "notes": ["Whether the gap is direct is judged in the zone of the magnetic cell, which is twice as large as the crystal's primitive cell and folds its bands.", "Excitations within a partly filled d shell can absorb light far below this gap.", "That is with the moments along c, and is only an estimate, since a magnet's band edges may be other states in the two methods.", "The remaining notes are on the crystal's structure and ground state.", "r²SCAN+U can choose the wrong magnetic order, or give one to a crystal that really has none."], "values": {"band_gap_eV": 2.69, "gap_type": "direct", "least_direct_gap_eV": 2.69, "band_gap_with_spin_orbit_eV": 2.69, "sizes_of_the_largest_moments_within_atomic_spheres_μB": {"V": 1.5}}, "structure": {"cell": {"a": 9.674, "b": 5.503, "c": 5.508, "beta": 124.71}, "sites": [["Al", "2a", 0, 0, 0], ["Ac", "4i", 0.25, 0, 0.7501], ["V", "2d", 0, 0.5, 0.5], ["O", "4i", 0.2401, 0, 0.2549], ["O", "8j", 0.0074, 0.2454, 0.762]], "relaxed_in": "r²SCAN+U (U = 1 eV on V)", "starting_structure": "a calculated one from the Alexandria database"}, "ground_state": {"method": "r²SCAN+U", "program": "dft", "energy_above_hull_meV_per_atom": 2, "band_gap_eV": 1.25, "band_gap_with_spin_orbit_eV": 1.25, "magnetic_order": "antiferromagnetic"}, "notes_on_the_results": {"notes": ["Spin–orbit coupling doesn't change the gap in r²SCAN+U on this structure, and so is taken not to change HSE06's."]}, "run_times": {"this_property": ["HSE06 single point (20 atoms, 32 k-points, spin-polarised): 80 s on 16 vCPUs (Intel Xeon)."]}}